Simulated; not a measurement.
{"formula": "PbS", "space_group": "Cmcm", "property": "Raman spectrum", "method": {"name": "harmonic modes at Γ, from force constants by displacements in r²SCAN+rVV10, and Born charges and Raman tensors by perturbation theory in r²SCAN, with Placzek's formula for a powder's areas at 532 nm and 300 K, off resonance", "program": "The DFT code, with our own scripts for the modes, their symmetries and their areas", "known_error": "In our tests on 40 insulators, half of 110 measured Raman lines were met within 1.4%, and nine in ten within 7%; the line of largest area was the one that is measured strongest in 8 of 10 crystals (whose spectra we took from memory), and no efficiency was set against a measured one."}, "notes": ["Strongest means of largest area. Widths aren't calculated, and a narrow line may stand taller.", "Only a few kinds of bond are examined in naming a mode's motion, so it may also stretch others.", "Wavevectors q are in the reciprocal axes of the conventional cell. After ≡ comes the shortest equivalent one.", "The vibrations are calculated without spin–orbit coupling, which can shift them with such heavy atoms.", "The remaining notes are on the crystal's structure and ground state.", "Without spin–orbit coupling, the gap in r²SCAN+rVV10 of a compound of Pb, Bi or Po can be far wider than the real one, as it is in PbTe and Bi₂Te₃.", "With spin–orbit coupling a gap in r²SCAN+rVV10 is usually too narrow, so it needn't be nearer the real one than the gap without."], "caution": "Some of these results are doubtful; see the notes after them.", "values": {"lines_allowed_by_symmetry": 6, "strongest_line_cm-1": 218, "strongest_line_percent_of_area": 79, "strongest_line_efficiency_1e-9_per_cm_per_sr": 22000, "total_efficiency_1e-9_per_cm_per_sr": 28000, "lines": [{"frequency_cm-1": 27, "symmetry": "B1g", "area_percent_of_strongest": null, "kinetic_energy_and_motion": "Pb 100%"}, {"frequency_cm-1": 43, "symmetry": "B3g", "area_percent_of_strongest": null, "kinetic_energy_and_motion": "Pb 100%"}, {"frequency_cm-1": 77, "symmetry": "Ag", "area_percent_of_strongest": 18, "kinetic_energy_and_motion": "Pb 92%"}, {"frequency_cm-1": 152, "symmetry": "B3g", "area_percent_of_strongest": 3, "kinetic_energy_and_motion": "S 100%; stretches Pb–S"}, {"frequency_cm-1": 156, "symmetry": "B1g", "area_percent_of_strongest": 6, "kinetic_energy_and_motion": "S 100%; stretches Pb–S"}, {"frequency_cm-1": 218, "symmetry": "Ag", "area_percent_of_strongest": 100, "kinetic_energy_and_motion": "S 92%"}], "optical_modes_by_where_symmetry_allows_them": {"Raman": "2Ag + 2B1g + 2B3g", "infrared": "B1u + B2u + B3u"}, "mean_electronic_permittivity": 12.09}, "measured": ["Measured on PbS (Fm-3m): electronic permittivity 17.2.", "Measured on PbS (cubic, Fm-3m): electronic permittivity 17.2.", "Measured on PbS (phase not stated): electronic permittivity 17.2 (optical frequency)."], "structure": {"cell": {"a": 4.131, "b": 11.734, "c": 4.258}, "sites": [["Pb", "4c", 0, 0.1275, 0.25], ["S", "4c", 0, 0.3562, 0.25]], "relaxed_in": "r²SCAN+rVV10", "starting_structure": "a calculated one from the Materials Project"}, "ground_state": {"method": "r²SCAN+rVV10", "program": "dft", "energy_above_hull_meV_per_atom": 19, "magnetic_order": "none"}, "notes_on_the_results": {"notes": ["Its lines under 50 cm⁻¹ aren't counted among the strongest, in the shares or in the efficiencies. They lie close to the laser's own line, and their areas go nearly as the inverse square of an unsure frequency. As calculated, and in percent of the strongest line above 50 cm⁻¹, those areas are under 1 at 27 and 2 at 43 cm⁻¹.", "In the vibration at 218 cm⁻¹, with the largest move of an atom taken as 0.1 Å, the first-order changes of length include −0.01 to +0.11 Å for Pb–S (2.68 to 2.97 Å long, and changing most at 2.68).", "With a least direct gap of only 1.46 eV in r²SCAN+rVV10, the Raman strengths are rough, and in our test a gap of 1.2 eV gave ZnO the wrong strongest line. They grow fast as a gap narrows, so any error in the gap shows in them, and a laser of 2.33 eV that is near the real gap, or above it, gives other strengths, by resonance.", "The polar mode at 25 cm⁻¹ is so soft that a small error in the forces would move it far.", "Its harmonic spectrum, by frozen waves, has a mode of 14i cm⁻¹ at the zone-boundary point q = (1, 0, 0) ≡ (0, 1, 0), so the crystal may distort at 0 K, and all of this is for the undistorted structure.", "The remaining notes are on the crystal's structure and ground state.", "The crystal lies 19 meV per atom above another structure of this formula, a measured one (COD 9013402) in space group Fm-3m."]}, "run_times": {"this_property": ["r²SCAN+rVV10 finite-difference Γ-point phonons with their ground state, 2 runs (4 atoms): 19 s (216 k-points) and 33 s (864 k-points) on 16 vCPUs (AMD EPYC).", "r²SCAN DFPT permittivity and Born charges with their ground state (4 atoms, 216 k-points, 1,056-point k-mesh for the density and further k-points of its own for the field's response): 83 s on 4 vCPUs (AMD EPYC).", "r²SCAN DFPT Raman tensors and χ⁽²⁾ with their ground state (4 atoms, 6×6×6 k-mesh, 13×13×13 k-mesh for the density and further k-points of its own for the field's response): 3.1 min on 16 vCPUs (AMD EPYC).", "Together these used 70 vCPU-minutes."]}}